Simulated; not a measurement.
{"formula": "CsAu3Se2", "space_group": "P-3m1", "property": "phonon spectrum", "method": {"name": "harmonic phonons by finite displacements in r²SCAN+rVV10", "program": "The DFT code for the forces and phonopy 4.13 for the interpolation, with our own scripts for the force constants and sums", "known_error": "In our tests of r²SCAN on insulators without moments, the highest optical frequency at Γ, without any longitudinal shift, was typically 1.3% from the measured one (91 crystals) and the entropy at 298 K 1.2% (62), with nine in ten within about 6 and 4%, but one soft polar mode was 30% too low."}, "notes": ["The force constants are from frozen waves at 6 distinct wavevectors, on a superlattice that is at least 12 Å across.", "The LO–TO splitting is from Born charges and ε∞ found by perturbation theory with r²SCAN.", "The optical frequencies at Γ are without the shift of the longitudinal modes.", "The sums over the modes are given whether or not the crystal survives to each temperature, and leave out anharmonicity and thermal expansion.", "An instability between the calculated wavevectors could be missed, as could a weak one to a uniform strain.", "The Debye temperature is that of a Debye spectrum with the same mean frequency, and can lie far from the usual one, which rests on the sound waves.", "The dispersion's lines are in the reciprocal axes of the conventional cell, and run from Γ up to the wave that doubles the primitive cell. A point with * is interpolated, which is least sure for the lowest branches, and can make a real mode imaginary. At ζ = 0 the longitudinal modes have their shift for that direction.", "The values leave out spin–orbit coupling.", "The remaining notes are on the crystal's structure and ground state.", "The gap in r²SCAN+rVV10 is typically 20 to 30% too narrow, by our tests.", "With spin–orbit coupling a gap in r²SCAN+rVV10 is usually too narrow, so it needn't be nearer the real one than the gap without."], "values": {"has_imaginary_modes": false, "highest_frequency_cm-1": 247, "optical_frequencies_at_gamma_cm-1": [42, 43, 43, 44, 57, 57, 66, 69, 69, 171, 171, 209, 209, 212, 243], "highest_longitudinal_frequency_at_gamma_cm-1": 245, "frequencies_at_zone_boundary_cm-1": {"L": [21, 22, 34, 41, 42, 42, 44, 50, 53, 56, 59, 66, 172, 186, 192, 209, 228, 238], "M": [25, 30, 31, 40, 41, 42, 46, 46, 56, 58, 58, 64, 176, 186, 190, 206, 230, 238], "A": [30, 30, 33, 42, 42, 44, 52, 55, 55, 67, 67, 67, 167, 167, 211, 211, 211, 247]}, "dispersion_cm-1": {"(ζ, 0, 0)": {"ζ = 0": [0, 0, 0, 42, 43, 43, 44, 57, 61, 66, 69, 71, 171, 171, 209, 212, 214, 243], "ζ = 1/8*": [7, 9, 15, 41, 42, 43, 44, 57, 61, 64, 68, 69, 171, 172, 207, 208, 219, 242], "ζ = 1/4*": [14, 18, 27, 40, 42, 44, 44, 56, 58, 60, 64, 66, 173, 176, 201, 207, 224, 241], "ζ = 3/8*": [22, 26, 32, 39, 41, 43, 45, 50, 56, 59, 60, 65, 175, 181, 194, 206, 228, 239], "ζ = 1/2": [25, 30, 31, 40, 41, 42, 46, 46, 56, 58, 58, 64, 176, 186, 190, 206, 230, 238]}, "(ζ, ζ, 0)": {"ζ = 0": [0, 0, 0, 42, 43, 43, 44, 57, 61, 66, 69, 71, 171, 171, 209, 212, 214, 243], "ζ = 1/6*": [10, 24, 29, 38, 43, 43, 44, 55, 57, 59, 62, 67, 174, 177, 199, 207, 225, 241], "ζ = 1/4*": [16, 26, 32, 40, 44, 44, 44, 50, 50, 55, 64, 66, 177, 182, 192, 206, 230, 238], "ζ = 1/3*": [18, 25, 25, 43, 45, 45, 45, 47, 47, 53, 66, 66, 179, 186, 186, 205, 235, 235], "ζ = 1/2": [25, 30, 31, 40, 41, 42, 46, 46, 56, 58, 58, 64, 176, 186, 190, 206, 230, 238]}, "(0, 0, ζ)": {"ζ = 0": [0, 0, 0, 43, 43, 44, 50, 57, 57, 67, 69, 69, 171, 171, 209, 209, 212, 245], "ζ = 1/8*": [10, 10, 12, 43, 43, 44, 50, 57, 57, 67, 69, 69, 170, 170, 209, 209, 212, 246], "ζ = 1/4": [20, 20, 23, 42, 42, 44, 51, 57, 57, 67, 68, 68, 169, 169, 210, 210, 212, 246], "ζ = 3/8*": [27, 27, 31, 42, 42, 44, 52, 56, 56, 67, 68, 68, 168, 168, 211, 211, 212, 247], "ζ = 1/2": [30, 30, 33, 42, 42, 44, 52, 55, 55, 67, 67, 67, 167, 167, 211, 211, 211, 247]}}, "density_of_states": {"bin_width_cm-1": 20, "percent_of_modes": [4, 14, 36, 12, 0, 0, 0, 0, 8, 7, 8, 8, 3]}, "mean_frequency_cm-1": 98, "mean_frequency_by_element_cm-1": {"Cs": 52, "Au": 69, "Se": 164}, "debye_temperature_of_the_mean_frequency_K": 188, "widest_gap_cm-1": 96, "branch_groups": [{"branches": 12, "range_cm-1": [0, 71], "kinetic_energy_percent": {"Au": 64, "Cs": 25, "Se": 11}}, {"branches": 6, "range_cm-1": [167, 247], "kinetic_energy_percent": {"Se": 78, "Au": 22}}], "zero_point_energy_meV_per_atom": 18.2, "vibrational_free_energy_meV_per_atom": {"50 K": 15, "100 K": 4, "200 K": -33, "298 K": -82, "600 K": -275, "1000 K": -591}, "vibrational_entropy_J_per_K_mol_atoms": {"50 K": 15.0, "100 K": 27.3, "200 K": 42.6, "298 K": 52.2, "600 K": 69.3, "1000 K": 82.0}, "isochoric_heat_capacity_J_per_K_mol_atoms": {"50 K": 15.3, "100 K": 20.3, "200 K": 23.4, "298 K": 24.2, "600 K": 24.8, "1000 K": 24.9}, "isochoric_specific_heat_at_298_K_J_per_g_K": 0.165, "mean_on_site_force_constant_N_per_m": {"Cs": 23, "Au": 103, "Se": 148}, "rms_displacement_along_one_axis_at_298_K_Å": {"Cs": 0.192, "Au": 0.183, "Se": 0.178}, "rms_displacement_along_one_axis_at_0_K_Å": {"Cs": 0.053, "Au": 0.046, "Se": 0.048}, "rms_displacement_by_axis_at_298_K_Å": {"Cs": {"c": 0.212, "perpendicular to c": 0.181}, "Au": {"c": 0.178, "perpendicular to c": 0.185}, "Se": {"c": 0.17, "perpendicular to c": 0.182}}}, "structure": {"cell": {"a": 6.282, "c": 5.144}, "sites": [["Cs", "1a", 0, 0, 0], ["Au", "3f", 0.5, 0, 0.5], ["Se", "2d", "1/3", "2/3", 0.1796]], "relaxed_in": "r²SCAN+rVV10", "starting_structure": "a measured one from the Crystallography Open Database"}, "ground_state": {"method": "r²SCAN+rVV10", "program": "dft", "energy_above_hull_meV_per_atom": 0, "magnetic_order": "none"}, "notes_on_the_results": {"notes": ["The zone's boundary is listed only where a wave doubles the cell. The softest mode there has 63% of its kinetic energy on Au, 20% on Se and 16% on Cs, and moves the atoms mostly perpendicular to c. Au moves furthest."]}, "run_times": {"this_property": ["r²SCAN+rVV10 single point (6 atoms, 288 k-points): 16 s on 4 vCPUs (Intel Xeon).", "r²SCAN+rVV10 single point, 33 runs: from 12 s (6 atoms, 288 k-points) to 91 s (24 atoms, 72 k-points) on 16 vCPUs, summing to 23 min.", "r²SCAN DFPT permittivity and Born charges with their ground state (6 atoms, 150 k-points, further k-points of its own for the field's response): 23 s on 16 vCPUs (AMD EPYC).", "phonopy, phonon spectrum and thermal properties from given force constants (6 atoms): 2 s on 4 vCPUs (Intel Xeon).", "phonopy, phonon density of states from given force constants (6 atoms): 3 s on 4 vCPUs (Intel Xeon).", "phonopy, phonon dispersion from given force constants (6 atoms): 2 s on 4 vCPUs (Intel Xeon).", "Together these used 6.2 vCPU-hours."]}}